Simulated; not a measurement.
{"material": "amorphous Sn₆₅Ge₂₂Zn₁₃ oxide", "nominal_atomic_percent": {"Ge": 7.67, "O": 65.16, "Sn": 22.65, "Zn": 4.53}, "how_its_cells_were_made": "The learned potential PET-MAD-S 1.6 cooled 6 melts of about 101 atoms (starting temperature 3300 to 3600 K) at 73 to 80 K/ps, with its pressure corrected to DFT's, to 45% of their starting temperature, and then to 300 K in a few ps. VASP, in r²SCAN+rVV10 without spin, then relaxed each glass's atoms and volume at 0 K. Springs kept the hot anions from pairing. So fast a quench leaves more disorder than a real glass has, and the composition may really crystallise or unmix.", "cell": "Number 3 of 6. One cell's values scatter about the glass's.", "atoms_in_the_cell": {"Ge": 8, "O": 66, "Sn": 23, "Zn": 4}, "structure": {"method": "A learned potential's quench, last relaxed in r²SCAN+rVV10 by our DFT code.", "cubic_cell_side_angstrom": 10.802, "positions_angstrom": {"Ge": [[8.28, 4.73, 0.28], [10.01, 0.45, 1.13], [10.51, 5.37, 6.1], [7.53, 8.09, 0.43], [3.85, 6.39, 10.65], [0.92, 6.42, 1.58], [4.07, 9.98, 3.86], [10.42, 7.83, 9.98]], "O": [[5.39, 3.18, 8.38], [6.67, 8.89, 1.76], [7.25, 8.25, 5.66], [3.51, 8.94, 2.54], [5.77, 10.31, 3.69], [0.37, 10.36, 2.09], [0.62, 7.9, 2.54], [8.29, 10.43, 3.38], [3.21, 10.31, 8.44], [2.69, 10.8, 0.36], [7.5, 6.36, 0.53], [8.12, 4.84, 9.3], [6.92, 7.09, 8.03], [4.43, 0.99, 6.16], [6.84, 5.09, 3.57], [9.74, 1.86, 2.23], [2.48, 7.17, 1.13], [9.98, 7.25, 8.44], [4.89, 5.41, 9.49], [8.8, 9.79, 7.96], [2.74, 4.15, 7.38], [2.09, 1.67, 5.72], [5.83, 5.48, 6.35], [1.54, 2.13, 2.04], [3.18, 0.66, 3.6], [4.13, 2.72, 10.68], [9.18, 8.66, 0.1], [8.88, 3.67, 4.58], [8.78, 5.91, 6.17], [10.35, 0.99, 4.87], [3.85, 9.22, 5.41], [10.22, 1.82, 7.53], [10.7, 6.4, 0.16], [8.57, 7.5, 2.99], [5.41, 7.52, 4.12], [7.13, 2.02, 2.92], [5.8, 0.59, 8.78], [0.97, 8.97, 10.21], [1.97, 2.2, 8.84], [6.78, 9.09, 9.97], [6.87, 3.64, 0.58], [7.86, 1.84, 9.29], [9.87, 8.8, 5.76], [9.23, 4.66, 1.83], [0.95, 6.69, 6.37], [10.57, 4.38, 7.7], [1.16, 4.85, 2.19], [4.47, 2.71, 2.74], [10.7, 0.87, 10.37], [2.52, 5.26, 10.24], [8.34, 0.2, 0.65], [4.72, 5.97, 1.4], [4.06, 8.08, 10.21], [3.69, 6.9, 6.94], [3.71, 4.4, 4.68], [10.51, 6.11, 4.31], [0.93, 4.18, 5.48], [7.6, 3.51, 7.21], [5.93, 2.72, 5.32], [1.45, 9.77, 4.85], [0.91, 10.52, 7.52], [2.46, 6.81, 4.21], [5.52, 9.27, 7.33], [9.82, 3.61, 10.55], [7.92, 0.9, 6.03], [5.53, 0.7, 0.67]], "Sn": [[0.11, 3.34, 1.45], [6.83, 0.25, 2.03], [7.11, 4.3, 5.42], [5.38, 7.63, 6.28], [7.23, 8.69, 3.75], [3.42, 3.8, 9.2], [2.71, 10.56, 6.44], [8.62, 1.61, 4.14], [8.78, 5.64, 3.47], [6.01, 2.16, 10.17], [1.87, 9.22, 1.28], [1.58, 0.24, 9.45], [3.95, 6.91, 2.92], [4.97, 9.5, 9.15], [9.16, 3.19, 8.58], [3.96, 2.42, 4.64], [6.21, 1.56, 7.0], [6.42, 5.16, 8.26], [9.88, 10.77, 6.57], [1.14, 2.86, 7.04], [8.58, 7.87, 7.16], [2.68, 5.56, 5.89], [0.65, 7.95, 4.67]], "Zn": [[8.03, 10.64, 9.5], [1.1, 0.75, 3.65], [6.04, 3.68, 2.38], [3.37, 1.75, 1.42]]}}, "density": {"method": "The volume that VASP's r²SCAN+rVV10 gave after the learned potential's quench.", "known_error": "It was 4% from the measured density (root mean square) in 45 oxide glasses and dense films.", "g_per_cm3": 6.1}, "thermal_conductivity": {"method": "Calculated by the harmonic theory of Allen and Feldman, in r²SCAN+rVV10 without spin, by our plane-wave PAW DFT code. That relaxed the cell's atoms again at its volume, to 0.003 eV/Å, and found its force constants by perturbation theory, at 500 eV and Γ. They were interpolated to 4×4×4 wavevectors, with the long-ranged forces of the Born charges. A mode's diffusivity sums its couplings to the others by the heat flux, and we gave that sum's delta function a Gaussian's standard deviation of 1.1 meV, which is four spacings of the lower half of the modes. The modes have Bose–Einstein statistics, and the structure is frozen at every temperature. Anharmonicity, the long free paths of sound waves, any electrons' heat and a film's interfaces are left out.", "known_error": "It usually reads low, and it failed its check on films. For about 55 bulk oxide glasses at room temperature, it gave a median 0.8 of the measured value, and 0.65 to 1.1 for eight in ten. About a quarter of those were measured as diffusivities, which we multiplied by our own heat capacities. For 19 oxide and nitride films the median was 0.8 too, but that range was 0.5 to 1.6, and it predicted the changes between one laboratory's films no better than assuming none. In–Zn and In–Ga–Zn oxides read 0.45 to 0.75, and no oxide of Hf or Zr could be checked. Other temperatures are nearly unchecked, and the cold values can be much lower still, as Si₃N₄'s was at 100 K.", "at_300_k_w_per_m_k": 0.765, "along_x_y_and_z_at_300_k_w_per_m_k": [0.78, 0.755, 0.762], "by_temperature_w_per_m_k": {"100 K": 0.425, "150 K": 0.563, "200 K": 0.655, "250 K": 0.72, "300 K": 0.765, "400 K": 0.822, "500 K": 0.853, "600 K": 0.872}}, "dielectric_response": {"method": "Perturbation theory in r²SCAN+rVV10 by our DFT code, on a shifted 2×2×2 mesh, with the ions' part from the harmonic modes at Γ. One soft mode can dominate that part in a cell.", "known_error": "These weren't themselves checked against measurements. In 356 oxide cells both constants were a median 2% above those of a method in VASP, whose static constant erred by about 25% against measured oxides. That one was 1.6 to 1.8 times too high for five of nine films with much La or Zr, and only 0.4 to 0.6 of the four highest measured constants, those of Nb₂O₅, SrTa₂O₆, LaLuO₃ and a bismuth borate.", "electronic_dielectric_constant": 4.12, "static_dielectric_constant": 13.8, "mean_born_charges_e": {"Ge": 3.61, "O": -2.01, "Sn": 4.1, "Zn": 2.39}}, "run_times": ["r²SCAN+rVV10 relaxation, perturbation theory with a field and Allen–Feldman sums in our DFT code (101 atoms): 682 s on 16 vCPUs (AMD EPYC)."]}